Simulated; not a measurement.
{"formula": "Sr5Ca3Si4", "space_group": "Pm", "property": "elastic stiffness", "method": {"name": "r²SCAN, from the stresses under strains of about 1% with the atoms relaxed, at 0 K", "program": "dft", "known_error": "In our tests of r²SCAN on semiconductors and insulators without moments, the bulk modulus was typically 6% from the measured one (167 crystals), and the shear modulus 4%, mostly too high (57)."}, "notes": ["The constants are the independent ones, in Voigt's notation, with x along a and y in the plane of a and b.", "The first three moduli are a polycrystal's, as Hill's means of Reuss's and Voigt's bounds, and they give the sound speeds and the Debye temperature. The hydrostatic bulk modulus is a single crystal's, in the limit of zero pressure. The minimum conductivity is Cahill's estimate of what vibrations alone would carry in the same solid fully disordered, at high temperature, and isn't the crystal's.", "An elastically stable crystal can still have unstable vibrations."], "values": {"bulk_modulus_GPa": 35.5, "shear_modulus_GPa": 23.1, "young_modulus_GPa": 56.8, "poisson_ratio": 0.23, "elastically_stable": true, "elastic_constants_GPa": {"C11": 59.5, "C12": 18.2, "C13": 19.3, "C22": 68.0, "C23": 28.4, "C33": 61.7, "C44": 24.2, "C55": 21.7, "C66": 30.1, "C15": 1.1, "C25": 1.0, "C35": -0.6, "C46": -1.1}, "density_g_per_cm3": 2.99, "hydrostatic_bulk_modulus_GPa": 35.3, "bulk_modulus_bounds_GPa": [35.3, 35.7], "shear_modulus_bounds_GPa": [22.7, 23.4], "universal_anisotropy_index": 0.17, "bulk_over_shear_modulus": 1.54, "young_moduli_along_x_y_z_GPa": [51.8, 53.3, 47.3], "linear_compressibilities_along_x_y_z_per_TPa": [11.5, 7.89, 8.97], "longitudinal_sound_speed_km_per_s": 4.71, "transverse_sound_speed_km_per_s": 2.78, "mean_sound_speed_km_per_s": 3.08, "debye_temperature_K": 291, "minimum_lattice_thermal_conductivity_W_per_m_K": 0.58}, "structure": {"cell": {"a": 8.112, "b": 4.983, "c": 9.218, "beta": 90.7}, "sites": [["Sr", "1a", 0, 0, 0], ["Sr", "1a", 0.1273, 0, 0.3999], ["Sr", "1a", 0.4943, 0, 0.1363], ["Sr", "1b", 0.4601, 0.5, 0.4981], ["Sr", "1b", 0.9493, 0.5, 0.649], ["Ca", "1a", 0.62, 0, 0.7482], ["Ca", "1b", 0.329, 0.5, 0.894], ["Ca", "1b", 0.8246, 0.5, 0.244], ["Si", "1a", 0.2434, 0, 0.7261], ["Si", "1a", 0.7327, 0, 0.4264], ["Si", "1b", 0.2084, 0.5, 0.2074], ["Si", "1b", 0.7077, 0.5, 0.9245]], "relaxed_in": "r²SCAN", "starting_structure": "a calculated one from the Materials Project"}, "ground_state": {"method": "r²SCAN", "program": "dft", "energy_above_hull_meV_per_atom": 4, "magnetic_order": "none"}, "notes_on_the_results": {"notes": ["The remaining notes are on the crystal's structure and ground state.", "At its size, the gap in r²SCAN is typically 20 to 40% too narrow, by our tests, and can be under half the real one."]}, "run_times": {"this_property": ["r²SCAN relaxation in a fixed cell for the elastic constants, 9 runs (12 atoms, 144 k-points): from 25 s (3 steps) to 59 s (4 steps) on 16 vCPUs (AMD EPYC), summing to 5.6 min.", "r²SCAN single point for the elastic constants (12 atoms, 144 k-points): 12 s on 16 vCPUs (AMD EPYC).", "Together these used 93 vCPU-minutes."]}}